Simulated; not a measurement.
{"formula": "Sc2Zn2Sn", "space_group": "P4/mbm", "property": "Bader charges", "method": {"name": "r²SCAN, with Bader's analysis of the density", "program": "our DFT code", "known_error": "In our tests on over 100 crystals, our DFT code's and VASP's mean charges of an element differed by 0.01 e in the median, and by about 0.3 e at most, in perchlorates, where our DFT code's match a calculation with all the electrons."}, "notes": ["A Bader charge is not an oxidation state: in a salt it's usually smaller, and in an alloy it also counts how the atoms share the space.", "Our own script averages the atoms' charges, and gives any maximum of the density on a bond between two like atoms of a non-metal or metalloid to those atoms.", "Electrons between the atoms, as in an electride, count as an atom's unless the density has a maximum there.", "The values leave out spin–orbit coupling."], "structure": {"cell": {"a": 6.817, "c": 4.192}, "sites": [["Sc", "4g", 0.168, 0.668, 0], ["Zn", "4h", 0.3751, 0.8751, 0.5], ["Sn", "2b", 0, 0, 0.5]], "relaxed_in": "r²SCAN", "starting_structure": "a calculated one from the Alexandria database"}, "values": {"mean_charges_e": {"Sc": 1.48, "Zn": -1.03, "Sn": -0.89}, "mean_basin_volumes_Å3": {"Sc": 12.7, "Zn": 21.2, "Sn": 29.7}}, "ground_state": {"method": "r²SCAN", "program": "our DFT code", "energy_above_hull_meV_per_atom": 39, "magnetic_order": "none"}, "run_times": {"this_property": ["Our DFT code, r²SCAN single point with Bader charges (10 atoms, 432 k-points): 36 s on 4 vCPUs (Intel Xeon)."]}}